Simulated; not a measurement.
{"formula": "SrNbO2N", "space_group": "Ima2", "property": "elastic stiffness", "method": {"name": "r²SCAN, from the stresses under small strains with the atoms relaxed, at 0 K", "program": "dft", "known_error": "In our tests of r²SCAN on semiconductors and insulators without moments, the bulk modulus was typically 6% from the measured one (167 crystals), and the shear modulus 4%, mostly too high (57)."}, "caution": "Some of these results are doubtful; see the notes after them.", "values": {"bulk_modulus_GPa": null, "shear_modulus_GPa": null, "young_modulus_GPa": null, "poisson_ratio": null, "elastically_stable": null, "elastic_constants_GPa": null, "density_g_per_cm3": 5.71}, "structure": {"cell": {"a": 5.705, "b": 5.731, "c": 8.059}, "sites": [["Sr", "4b", 0.25, 0.2464, 0], ["Nb", "4b", 0.25, 0.7353, 0.2469], ["O", "4a", 0, 0, 0.1993], ["O", "4b", 0.25, 0.6947, 0.9823], ["N", "4a", 0, 0, 0.7576]], "relaxed_in": "r²SCAN", "starting_structure": "a calculated one from the Open Quantum Materials Database"}, "ground_state": {"method": "r²SCAN", "program": "dft", "energy_above_hull_meV_per_atom": 10, "magnetic_order": "none"}, "notes_on_the_results": {"notes": ["A strain of about 1% moves atoms by up to 0.13 Å, which gains up to 8 meV per atom, so the crystal is unstable or nearly so, and there are no reliable elastic constants.", "A linear fit to the stresses all the same gives, in GPa, C₁₁ = 315, C₁₂ = 125, C₁₃ = 104, C₂₂ = 356, C₂₃ = 122, C₃₃ = 221, C₄₄ = 101, C₅₅ = 29.0, C₆₆ = 34.2 (atoms relaxed under strains of about 1%, x along a and y in the plane of a and b). Hill's mean of those gives a bulk modulus of 173 GPa and a shear modulus of 60.1 GPa. These numbers may be far off, and don't count as results.", "The remaining notes are on the crystal's structure and ground state.", "The crystal's relaxation began in space group C2 with 10 atoms in the primitive cell, and ended within 0.03 Å of the higher symmetry of space group Ima2.", "The crystal lies 10 meV per atom above another structure of this formula, one from OQMD in space group Ima2 too but with its atoms arranged differently.", "At its size, the gap in r²SCAN is typically 20 to 40% too narrow, by our tests, and can be under half the real one."]}, "run_times": {"this_property": ["r²SCAN relaxation in a fixed cell for the elastic constants, 8 runs (10 atoms, 384 k-points): from 25 s (6 steps) to 63 s (9 steps) on 16 vCPUs (AMD EPYC), summing to 6.6 min.", "r²SCAN single point for the elastic constants (10 atoms, 384 k-points): 26 s on 4 vCPUs (AMD EPYC).", "Together these used 1.8 vCPU-hours."]}}